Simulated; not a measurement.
{"material": "amorphous SiO₂/largely crystalline HfO₂ with an oxide layer of Hg, at 10.9×10¹⁴ cations/cm²", "family": "thinner and thicker dipole layers between amorphous silica and largely crystalline hafnia", "design": {"dopant": "Hg", "codopant": null, "share": 50, "cations": 12}, "added_cations_1e14_per_cm2": {"Hg": 10.88}, "method": "Learned potentials made this structure. NEP89 quenched the two films, and PET-MAD relaxed them, and then, with every mass set to 25 u, melted the middle of the stack at 5000 K, held it at 3200 K for 4.5 ps, cooled it to 1400 K in 9 ps and then to 100 K, and relaxed it. r²SCAN at 500 eV (PAW, Γ point, dipole correction) then relaxed it for up to 12 steps, towards 0.12 eV/Å. Atoms tagged 0 stayed where the potentials put them, and those tagged 2 moved as one body. The undoped stacks' and crystalline oxides' values were calculated beforehand in the DFT code, with the same PAW files. A threshold shift is the vacuum step of a blank, which is the same stack with a layer of HfO₂, less this stack's. The blank's layer has as many cations as this one. What HSE06 adds to the blank is taken from a blank with eight. No cell was tested for whether bonds still join the silica to the hafnia.", "check_against_measurements": "At this dose the method failed its check. With La, Al and Y, mean shifts from the blank were 0.37 V off, where predicting no shift gives 0.29, though the three came out in the measured order. From the stack with no layer, which wasn't the check's zero, they were 0.20 V off. The measured values were interpolated or scaled from other doses, and the other elements and quantities are unchecked at this one. No measured shift was compared for Hg.", "limits": "There is no silicon channel, gate metal or fixed charge, and the layer was put at the interface by hand. The potentials have no explicit long-range electrostatics. PET-MAD's energies favour large dipoles more than r²SCAN's do, so it probably exaggerates differences between layers. The slab's free faces can set its gap. The melt's height is fixed by an assumed volume for each oxide, which the added thickness mostly repeats.", "note": "This is one small glass. Its step scatters from glass to glass by 0.6 to 1.2 V, depending on the layer, so only the mean of many is a prediction. A state's shares are as the DFT code divides it among the atoms, and another division would give other shares.", "zero_of_the_shifts": "The blank only adds HfO₂ to HfO₂, which should shift nothing, yet its vacuum step lies 0.41 ± 0.05 V from that of the stack with no layer, for an unknown cause. So the zero of these shifts is unsure by about that much, and those from the blank were mostly more negative than the measured ones.", "r2SCAN": {"vacuum_step_hafnia_less_silica_eV": -2.518, "slab_gap_eV": 1.356, "highest_filled_state_shares": {"Si": 0.03, "O": 0.89, "Hf": 0.0, "Hg": 0.08}, "lowest_empty_state_shares": {"Si": 0.0, "O": 0.5, "Hf": 0.03, "Hg": 0.47}, "threshold_shift_V": 1.813, "largest_force_left_eV_per_angstrom": 0.423, "dopants": {"Hg": {"effective_coordination_number": 2.37, "oxygen_bond_angstrom": 2.115, "share_of_its_oxygens_on_Si": 0.33, "share_of_its_oxygens_on_Hf": 0.58}}, "Si_O_Si_bridges": 41, "oxygens_on_one_Si": 14, "O_O_bonds": 1}, "structure_from_the_learned_potentials": {"cell_angstrom": [10.5, 10.5, 30.0], "elements": "Si Si O O Si O Si O O O O O Si O O O Si O O O O Si O O Si O O O O O Si O O O O O O Si O O Si O O O Si O O O O O O Si O Si O O O Si O Si Si O Si Si Si Si Si O Si O Si O O O O Hf O Hf O O Hf O O Hf Hf Hf O Hf Hf O Hf O O O O O O O O Hf Hf O O O Hf Hf O Hf O O O O O Hf O O Hf Hf O O O Hf O O O O O Hf O O O Hf Hf O O O O Hf Hf Hf O O O O O Hg O Hg O Hg Hg O O Hg O O O O Hg O O Hg O Hg Hg Hg Hg Hg", "tags": "111011001010100101001111001110011000111011100111001000000111101000000110222122221111121121111222212122212212221121122211112111211122212211212121111111111111111111111111", "positions_angstrom": [[4.934, 8.92, 17.977], [0.198, 5.291, 10.608], [8.06, 7.676, 10.026], [8.092, 8.083, 7.581], [0.131, 2.599, 8.856], [5.649, 9.162, 19.45], [3.524, 4.917, 7.607], [3.116, 3.634, 6.662], [0.801, 0.959, 12.054], [4.098, 6.416, 5.115], [3.705, 3.206, 11.164], [0.769, 2.7, 5.686], [8.625, 1.423, 17.352], [2.774, 8.664, 6.085], [2.64, 6.227, 7.248], [7.587, 1.608, 9.611], [5.498, 5.743, 5.747], [0.124, 3.865, 9.818], [1.29, 6.825, 5.159], [4.812, 10.078, 5.679], [5.707, 6.913, 9.542], [3.231, 4.721, 10.707], [8.345, 8.112, 12.682], [3.676, 8.406, 10.156], [6.309, 0.128, 5.873], [5.06, 5.32, 7.254], [10.23, 1.273, 9.655], [4.131, 5.912, 11.3], [3.362, 4.571, 9.125], [6.863, 2.955, 7.316], [2.055, 2.389, 6.642], [5.141, 2.122, 9.043], [3.742, 0.564, 10.586], [10.346, 6.828, 7.5], [1.585, 2.335, 8.2], [8.13, 5.674, 8.594], [5.455, 7.613, 17.204], [7.313, 1.131, 11.16], [5.834, 1.704, 11.563], [6.619, 6.899, 5.691], [0.371, 0.18, 10.686], [1.57, 9.931, 9.887], [5.428, 7.878, 12.118], [3.594, 10.123, 8.114], [2.75, 7.057, 5.854], [10.008, 4.899, 12.061], [7.072, 5.12, 10.964], [7.26, 9.996, 11.134], [6.418, 1.572, 5.114], [9.166, 7.465, 5.259], [8.395, 1.654, 12.233], [3.431, 10.082, 6.508], [10.021, 4.987, 5.749], [7.791, 7.989, 5.974], [2.642, 0.963, 6.144], [6.151, 4.342, 5.14], [6.517, 0.387, 7.458], [4.739, 7.35, 10.788], [5.45, 2.224, 18.309], [3.159, 9.861, 9.668], [4.575, 1.944, 10.56], [9.66, 3.036, 7.669], [7.142, 6.19, 9.821], [9.029, 7.041, 8.42], [10.364, 6.546, 5.889], [6.956, 3.012, 5.683], [6.589, 1.735, 8.344], [8.534, 3.008, 5.287], [9.867, 3.431, 6.094], [1.768, 5.292, 11.042], [8.387, 8.787, 11.246], [7.341, 9.453, 5.421], [6.016, 7.361, 24.88], [8.408, 9.11, 22.873], [3.208, 0.36, 24.828], [3.539, 3.234, 17.632], [5.687, 2.111, 23.069], [9.825, 0.357, 23.358], [6.015, 0.361, 24.88], [3.158, 9.112, 22.871], [5.585, 5.741, 17.804], [9.056, 4.06, 14.758], [4.534, 3.774, 21.27], [5.383, 2.113, 20.281], [7.205, 4.252, 15.548], [7.159, 9.11, 24.458], [3.673, 5.113, 18.554], [8.685, 2.117, 20.652], [4.574, 7.361, 23.353], [1.849, 4.769, 20.505], [0.078, 9.038, 20.504], [3.073, 8.439, 13.963], [9.695, 1.053, 16.131], [5.687, 5.61, 23.068], [3.158, 2.112, 22.871], [0.766, 0.357, 24.883], [3.158, 5.614, 22.871], [5.773, 5.662, 19.786], [8.456, 3.862, 24.832], [3.725, 5.446, 20.545], [1.911, 5.608, 24.458], [6.015, 3.862, 24.882], [0.436, 9.109, 23.07], [1.726, 3.527, 17.039], [7.16, 5.61, 24.458], [1.911, 2.108, 24.458], [3.874, 1.862, 16.041], [7.16, 2.11, 24.459], [0.766, 3.859, 24.886], [3.206, 3.86, 24.826], [4.056, 7.36, 21.209], [0.913, 7.416, 19.439], [8.408, 2.112, 22.874], [0.166, 5.786, 20.331], [7.047, 0.826, 20.654], [3.208, 7.361, 24.829], [9.823, 7.358, 23.358], [4.574, 3.862, 23.354], [3.296, 2.233, 19.429], [4.882, 10.152, 16.993], [7.067, 7.415, 21.236], [7.461, 5.502, 20.845], [0.436, 5.608, 23.072], [8.881, 5.606, 19.546], [6.711, 5.922, 14.49], [2.615, 4.471, 13.676], [0.435, 2.109, 23.073], [3.613, 9.238, 20.593], [7.082, 3.405, 20.625], [9.802, 0.409, 21.266], [0.767, 7.358, 24.883], [1.912, 9.107, 24.457], [9.823, 3.858, 23.359], [9.838, 3.763, 21.241], [8.457, 7.361, 24.833], [8.457, 0.359, 24.831], [4.507, 0.413, 21.23], [7.319, 9.246, 20.641], [4.575, 0.362, 23.355], [5.971, 1.247, 16.357], [5.686, 9.111, 23.067], [6.566, 0.076, 14.795], [8.408, 5.613, 22.873], [8.87, 9.094, 19.487], [7.647, 2.562, 16.708], [0.113, 2.896, 12.271], [1.813, 9.977, 20.391], [4.375, 3.566, 14.049], [9.284, 1.888, 18.746], [7.79, 7.488, 15.508], [1.775, 2.325, 20.887], [9.954, 7.338, 21.391], [7.391, 5.356, 17.186], [8.701, 1.169, 14.237], [7.536, 0.228, 17.44], [2.033, 8.999, 14.81], [6.125, 2.727, 14.678], [5.019, 4.321, 16.523], [8.068, 5.821, 12.772], [9.79, 9.5, 10.893], [3.424, 8.683, 18.589], [9.41, 9.05, 16.755], [10.163, 6.564, 9.839], [0.184, 3.818, 15.875], [2.848, 0.245, 15.451], [2.85, 6.434, 13.847], [5.935, 9.268, 13.44], [1.453, 8.74, 17.487]]}, "structure_after_r2SCAN": {"cell_angstrom": [10.5, 10.5, 30.0], "elements": "Si Si O O Si O Si O O O O O Si O O O Si O O O O Si O O Si O O O O O Si O O O O O O Si O O Si O O O Si O O O O O O Si O Si O O O Si O Si Si O Si Si Si Si Si O Si O Si O O O O Hf O Hf O O Hf O O Hf Hf Hf O Hf Hf O Hf O O O O O O O O Hf Hf O O O Hf Hf O Hf O O O O O Hf O O Hf Hf O O O Hf O O O O O Hf O O O Hf Hf O O O O Hf Hf Hf O O O O O Hg O Hg O Hg Hg O O Hg O O O O Hg O O Hg O Hg Hg Hg Hg Hg", "tags": "111011001010100101001111001110011000111011100111001000000111101000000110222122221111121121111222212122212212221121122211112111211122212211212121111111111111111111111111", "positions_angstrom": [[4.571, 8.681, 17.848], [0.217, 5.279, 10.612], [8.028, 7.647, 10.038], [8.092, 8.083, 7.581], [0.132, 2.595, 8.853], [5.301, 8.999, 19.314], [3.524, 4.917, 7.607], [3.116, 3.634, 6.662], [0.779, 0.887, 12.068], [4.098, 6.416, 5.115], [3.709, 3.206, 11.161], [0.769, 2.7, 5.686], [8.316, 1.29, 17.284], [2.774, 8.664, 6.085], [2.64, 6.227, 7.248], [7.586, 1.572, 9.613], [5.498, 5.743, 5.747], [0.137, 3.851, 9.834], [1.29, 6.825, 5.159], [4.812, 10.078, 5.679], [5.664, 6.898, 9.518], [3.249, 4.731, 10.703], [8.355, 8.057, 12.691], [3.64, 8.4, 10.169], [6.309, 0.128, 5.873], [5.06, 5.32, 7.254], [10.232, 1.273, 9.666], [4.119, 5.917, 11.347], [3.371, 4.586, 9.128], [6.863, 2.955, 7.316], [2.055, 2.389, 6.642], [5.141, 2.123, 9.042], [3.718, 0.564, 10.583], [10.346, 6.828, 7.5], [1.585, 2.335, 8.2], [8.13, 5.674, 8.594], [5.137, 7.386, 17.094], [7.302, 1.095, 11.154], [5.827, 1.676, 11.555], [6.619, 6.899, 5.691], [0.351, 0.149, 10.673], [1.553, 9.914, 9.871], [5.457, 7.902, 12.054], [3.594, 10.123, 8.114], [2.75, 7.057, 5.854], [10.051, 4.876, 12.084], [6.996, 5.074, 10.903], [7.246, 9.961, 11.174], [6.418, 1.572, 5.114], [9.166, 7.465, 5.259], [8.388, 1.608, 12.233], [3.431, 10.082, 6.508], [10.021, 4.987, 5.749], [7.791, 7.989, 5.974], [2.642, 0.963, 6.144], [6.151, 4.342, 5.14], [6.517, 0.387, 7.458], [4.711, 7.336, 10.773], [5.097, 2.087, 18.232], [3.145, 9.854, 9.656], [4.573, 1.933, 10.549], [9.66, 3.036, 7.669], [7.1, 6.172, 9.785], [9.029, 7.041, 8.42], [10.364, 6.546, 5.889], [6.956, 3.012, 5.683], [6.589, 1.735, 8.344], [8.534, 3.008, 5.287], [9.867, 3.431, 6.094], [1.783, 5.281, 11.062], [8.37, 8.749, 11.251], [7.341, 9.453, 5.421], [5.708, 7.248, 24.767], [8.1, 8.997, 22.76], [2.9, 0.248, 24.715], [3.171, 3.075, 17.532], [5.379, 1.998, 22.956], [9.517, 0.244, 23.245], [5.707, 0.248, 24.768], [2.85, 8.999, 22.758], [5.271, 5.509, 17.644], [8.723, 3.793, 14.621], [4.196, 3.68, 21.154], [5.014, 1.99, 20.197], [6.849, 4.003, 15.343], [6.851, 8.997, 24.345], [3.366, 4.921, 18.447], [8.312, 2.021, 20.548], [4.266, 7.248, 23.241], [1.496, 4.796, 20.311], [-0.304, 9.008, 20.442], [2.65, 7.891, 14.804], [9.421, 0.798, 16.166], [5.379, 5.497, 22.955], [2.85, 1.999, 22.758], [0.458, 0.245, 24.771], [2.85, 5.501, 22.758], [5.417, 5.599, 19.648], [8.148, 3.749, 24.719], [3.401, 5.347, 20.415], [1.603, 5.495, 24.346], [5.707, 3.749, 24.769], [0.128, 8.996, 22.958], [1.376, 3.448, 16.943], [6.852, 5.497, 24.346], [1.603, 1.996, 24.346], [3.475, 1.608, 15.998], [6.852, 1.997, 24.346], [0.458, 3.746, 24.774], [2.898, 3.748, 24.714], [3.718, 7.252, 21.098], [0.302, 7.296, 19.032], [8.1, 1.999, 22.761], [-0.266, 5.63, 20.153], [6.708, 0.715, 20.579], [2.9, 7.248, 24.717], [9.515, 7.246, 23.246], [4.266, 3.749, 23.241], [2.91, 2.092, 19.356], [4.567, 9.919, 16.86], [6.707, 7.325, 21.218], [6.996, 5.403, 20.81], [0.128, 5.496, 22.959], [8.397, 5.473, 19.508], [6.523, 5.676, 14.25], [2.13, 4.082, 13.664], [0.127, 1.996, 22.961], [3.284, 9.099, 20.438], [6.727, 3.292, 20.564], [9.476, 0.31, 21.151], [0.459, 7.246, 24.77], [1.604, 8.994, 24.345], [9.515, 3.745, 23.246], [9.601, 3.625, 21.094], [8.149, 7.248, 24.72], [8.149, 0.246, 24.718], [4.188, 0.26, 21.102], [6.896, 9.144, 20.565], [4.267, 0.249, 23.243], [5.637, 1.06, 16.275], [5.378, 8.999, 22.955], [6.496, -0.087, 14.875], [8.1, 5.5, 22.761], [8.469, 8.982, 19.412], [7.322, 2.36, 16.56], [0.168, 2.85, 12.273], [1.457, 9.735, 20.178], [3.947, 3.25, 13.946], [8.953, 1.837, 18.666], [7.588, 7.187, 15.242], [1.357, 2.374, 20.746], [9.803, 7.222, 21.259], [7.048, 5.078, 17.006], [8.663, 1.002, 14.184], [7.183, 0.144, 17.536], [1.492, 8.571, 15.372], [5.692, 2.463, 14.594], [4.602, 4.136, 16.353], [8.092, 5.731, 12.632], [9.764, 9.474, 10.881], [3.075, 8.453, 18.464], [8.346, 8.766, 17.083], [10.165, 6.556, 9.86], [-0.179, 3.627, 15.776], [2.364, -0.038, 15.722], [2.295, 6.001, 14.152], [5.875, 9.233, 13.425], [0.969, 7.793, 17.233]]}, "run_times": ["melt and quench of 2 cells with the learned potential PET-MAD, 64 runs (168 atoms): 2,185 to 7,542 s each on 4 vCPUs (AMD EPYC, Intel Xeon).", "r²SCAN relaxation, 117 runs (168 atoms): 182 to 1,627 s each on 16 vCPUs (AMD EPYC, Intel Xeon).", "HSE06 single point, 3 runs (168 atoms): 560 to 1,955 s each on 16 vCPUs (AMD EPYC, Intel Xeon)."]}